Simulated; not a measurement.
{"formula": "ErOF", "space_group": "R-3m", "property": "effective masses", "method": {"name": "r²SCAN without spin–orbit coupling or phonons, as the bare bands' conductivity masses, averaged over each edge's carriers at 300 K", "program": "Our DFT code and BoltzTraP2 26.3.1", "known_error": "We have no test with 4f electrons in the core, and in our tests against HSE06 with spin–orbit coupling, r²SCAN's mean masses were 8% off for the electrons of 12 semiconductors and 13% off for the holes of nine, which were mostly too light."}, "notes": ["A carrier's mass is the harmonic mean over directions.", "The distance to the next band is the least at one k-point, among the states within 0.1 eV of the edge.", "Real 4f levels, which are left out, can lie within the gap, and then take the place of a band edge.", "Values are capped at 50 mₑ. A heavier mass is only rough, and the interpolation's noise can make it far too light.", "Coordinates of k are in the reciprocal axes of the conventional cell.", "The remaining notes are on the crystal's structure and ground state.", "Er is calculated as trivalent, with its 4f electrons held in the core, so their moment and levels are left out. Its PAW file is pslibrary's, regenerated with an added f projector that was set by agreement with VASP.", "The gap in r²SCAN is usually too narrow, but the 4f levels that are left out, above all Pr's and Tb's, can really lie inside a wide gap, and make the real one narrower still."], "structure": {"cell": {"a": 3.745, "c": 18.623}, "sites": [["Er", "6c", 0, 0, 0.2416], ["O", "6c", 0, 0, 0.1212], ["F", "6c", 0, 0, 0.3695]], "relaxed_in": "r²SCAN", "starting_structure": "a calculated one from the Materials Project"}, "values": {"electron_mass_mₑ": 1.4, "electron_masses_by_direction_mₑ": {"in the ab plane": 0.92, "along c": "over 50"}, "electron_density_of_states_mass_mₑ": 5.3, "effective_density_of_conduction_states_at_300_K_per_cm3": 3.1e+20, "conduction_bottom_at": "near k = (0.34, 0.34, 0)", "distance_to_the_next_conduction_band_eV": 1.68, "hole_mass_mₑ": 2.8, "hole_masses_by_direction_mₑ": {"in the ab plane": 1.9, "along c": "over 50"}, "hole_density_of_states_mass_mₑ": 8.7, "effective_density_of_valence_states_at_300_K_per_cm3": 6.4e+20, "valence_top_at": "near k = (0.34, 0.34, 0)", "distance_to_the_next_valence_band_eV": 0.38}, "ground_state": {"method": "r²SCAN", "program": "our DFT code", "energy_above_hull_meV_per_atom": 0, "magnetic_order_without_4f_moments": "none"}, "notes_on_the_results": {"notes": ["Electrons, whose edge lies at a point near k = (0.34, 0.34, 0): 0.92 mₑ in the ab plane and 88 along c, with a harmonic mean of 1.37. Their density-of-states mass, with all bands and valleys, is 5.32 mₑ. At the edge's own wavevector, the next band lies 1.94 eV higher. Among the states within 0.1 eV of the edge, that vertical distance falls to about 1.68 eV.", "Holes, whose edge lies at a point near k = (0.34, 0.34, 0): 1.90 mₑ in the ab plane and 210 along c, with a harmonic mean of 2.83. Their density-of-states mass, with all bands and valleys, is 8.65 mₑ. At the edge's own wavevector, the next band lies 0.65 eV lower. Among the states within 0.1 eV of the edge, that vertical distance falls to about 0.38 eV."]}, "run_times": {"this_property": ["Our DFT code, r²SCAN single point with band energies, 6 runs (6 atoms, 108 k-points): from 4 s (bands at 98 k-points) to 11 s (bands at 320 k-points) on 4 vCPUs (AMD EPYC), summing to 43 s.", "BoltzTraP2, band interpolation and Boltzmann transport (6 atoms, 3 bands, 547 irreducible k-points): 9 s on 4 vCPUs (Intel Xeon).", "Together these used 3.5 vCPU-minutes."]}}